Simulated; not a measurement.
{"formula": "K2Cu(SeO4)2", "space_group": "P-1", "property": "relaxed structure and formation energy", "method": {"name": "r²SCAN+U (U = 3 eV on Cu)", "program": "dft", "known_error": "On oxides, oxysalts and halides of mono- and divalent Cu in our tests, each left out of the fit of its elements' energies, it missed measured formation enthalpies by 0.02 eV per atom on average. Its competing phases and elements may have used any of our builds. Put on one zero, their energies agreed within 0.13 meV per atom in nine of ten, but about one magnetic run in fifty ended in another state."}, "notes": ["A learned potential took the relaxation's first steps, and DFT finished it. No distortion of lower symmetry was looked for, except any that an order of spins or orbitals brings, so the crystal may be unstable against one.", "The hull is built from a list of measured and predicted phases of these elements, in the same method. Most of those were relaxed by a learned potential and then loosely by DFT, which in a few left the potential's cell as it was.", "The energies of the metals with a U, and of O₂, F₂ and Cl₂, each have a shift that is fitted to measured formation enthalpies.", "A label such as O1 counts that element's sites, in the structure's order.", "The formation energy is relative to bcc K, Cu's fitted energy, trigonal Se and O₂'s fitted energy.", "Our list of phases has no other structure of this formula, so none was compared.", "In our tests on ten oxides and oxychlorides of divalent Cu, the gap in r²SCAN with a U missed measured ones by 0.4 eV on average, and was from 1.0 too narrow to 0.4 too wide.", "r²SCAN+U can choose the wrong magnetic order, or give one to a crystal that really has none."], "caution": "Some of these results are doubtful; see the notes after them.", "values": {"formation_energy_eV_per_atom": -1.265, "energy_above_hull_meV_per_atom": 0, "band_gap_eV": 2.46, "gap_is_direct": false, "least_direct_gap_eV": 2.9, "density_g_per_cm3": 3.06, "volume_Å3_per_atom": 17.84, "magnetic_order": "ferromagnetic", "kind_of_order_is_decided_in_this_method": false, "net_moment_μB_per_formula_unit": 1.0, "dimensions_of_bonding": 3, "is_polar": false, "nearest_neighbours_Å": {"Se–O": 1.63, "Cu–O": 1.94, "K–O": 2.69}, "neighbours": {"K": "7 O (6 at 2.69 to 2.88 and 1 at 3.34 Å) [1 more O at 3.91 Å]", "Cu": "4 O at 1.94 Å [CuO₄ square]", "Se": "4 O (2 at 1.63 and 2 at 1.68 Å) [SeO₄ tetrahedron, angles 105 to 114°]", "O1 and O3": "1 Se at 1.68 Å, 1 Cu at 1.94 Å (Se–O–Cu 114 to 127°) and 1 K at 2.79 to 2.88 Å", "O2": "1 Se at 1.63 Å and 3 K (1 at 2.69, 1 at 2.78 and 1 at 3.34 Å)", "O4": "1 Se at 1.63 Å and 2 K at 2.70 and 2.76 Å"}, "shortest_distances_of_other_pairs_Å": {"K–Se": 3.52}, "lowest_mixture_of_other_formulas": [{"formula": "K2SeO4", "space_group": "Pnma", "share_of_atoms": 0.538, "formation_energy_eV_per_atom": -1.634, "structure_is_from": "the Materials Project"}, {"formula": "CuSeO4", "space_group": "Pnma", "share_of_atoms": 0.462, "formation_energy_eV_per_atom": -0.8, "structure_is_from": "the Materials Project"}], "energy_above_that_mixture_meV_per_atom": -16}, "structure": {"cell": {"a": 4.936, "b": 6.672, "c": 7.564, "alpha": 75, "beta": 86.37, "gamma": 74.54}, "sites": [["K", "2i", 0.2862, 0.312, 0.3167], ["Cu", "1a", 0, 0, 0], ["Se", "2i", 0.4032, 0.2545, 0.7959], ["O", "2i", 0.2349, 0.1936, 0.9944], ["O", "2i", 0.27, 0.5029, 0.6852], ["O", "2i", 0.2691, 0.7554, 0.1489], ["O", "2i", 0.389, 0.0862, 0.6771]], "relaxed_in": "r²SCAN+U (U = 3 eV on Cu)", "before_relaxation": {"source": "a guess, made by putting other elements into another crystal's structure, and relaxing or resizing it with learned potentials", "space_group": "P-1", "cell": {"a": 4.968, "b": 6.734, "c": 7.625, "alpha": 73.36, "beta": 86.13, "gamma": 73.52}, "sites": [["K", "2i", 0.295, 0.3082, 0.3111], ["Cu", "1a", 0, 0, 0], ["Se", "2i", 0.4021, 0.2606, 0.7964], ["O", "2i", 0.2286, 0.193, 0.992], ["O", "2i", 0.2645, 0.512, 0.684], ["O", "2i", 0.2758, 0.75, 0.1388], ["O", "2i", 0.4045, 0.0971, 0.6749]]}}, "notes_on_the_results": {"notes": ["The lowest orders that were compared lie within 1 meV per magnetic atom of each other, so in this method the crystal would order only below about 10 K, if at all, unless other pairs of spins couple more strongly.", "Through its 4 O, Cu shares corners with 4 Se. Through its 4 O, Se shares corners with 2 Cu. That count leaves out K.", "The magnetic order is undecided, since the lowest states are too close to rank with confidence.", "Occupations of the d shells' natural orbitals, out of 1 for each spin, with U = 3 eV on Cu: Cu, majority 1.00 × 2, 0.99 × 2, 0.98 and minority 1.00 × 2, 0.99, 0.98, 0.33.", "The electrons with a U may settle in several states, and this is the lowest that a search found in this cell.", "The band gap runs from the top of the valence bands at the zone-boundary point k = (0, 0, 0.5) in the majority spin to the bottom of the conduction bands at the zone-boundary point k = (0.5, 0.5, 0) in the other. The least direct gap within one spin lies at a point near k = (0.5, 0.33, 0). Here k is in the reciprocal axes of the conventional cell."]}, "run_times": {"relaxation_and_ground_state": ["The learned potential PET-MAD, first guess at the structure, which DFT may not use (13 atoms): 23 s on 4 vCPUs (AMD EPYC).", "r²SCAN+U single point, 5 runs (13 atoms): from 13 s (60 k-points, light settings) to 35 s (48 k-points, spin-polarised) on 4 vCPUs (Intel Xeon), summing to 1.8 min.", "r²SCAN+U single point, 16 runs (spin-polarised): from 9 s (26 atoms, 32 k-points, light settings) to 58 s (13 atoms, 192 k-points) on 16 vCPUs, summing to 5.1 min.", "r²SCAN+U search for the lowest filling of the orbitals, 2 runs (13 atoms, 12 k-points, spin-polarised, light settings): 15 to 18 s each on 4 vCPUs (Intel Xeon).", "r²SCAN+U relaxation (13 atoms, 48 k-points, spin-polarised, 8 steps): 36 s on 16 vCPUs (Intel Xeon).", "r²SCAN+U single point with band energies, 2 runs (13 atoms, 192 k-points, spin-polarised): 44 s (bands at 175 k-points) and 56 s (bands at 105 k-points) on 16 vCPUs (Intel Xeon).", "Together these used 2.1 vCPU-hours."]}}